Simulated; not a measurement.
{"formula": "ZrFeNiAl", "space_group": "F-43m", "property": "plasma frequency and Fermi velocity", "method": {"name": "r²SCAN", "program": "The DFT code and BoltzTraP2 26.3.1", "known_error": "In our tests on 28 metals, its plasma frequencies missed the measured ones by 13% in the median and were mostly too high, most of all in the magnets Fe and FeSn, at 1.7 and 2.6 times the measured."}, "notes": ["BoltzTraP2 interpolated the bands from 432 irreducible k-points. The sums over the Fermi surface are at 300 K, without spin–orbit coupling, averaged over magnetic domains. The plasma frequency is Drude's, unscreened. All electrons are taken to have one mean free path λ, which isn't calculated. Correlations that make electrons heavier are left out.", "These are the figures of the magnetic order that is given, and can change much with that order.", "The remaining notes are on the crystal's structure and ground state.", "r²SCAN puts the magnetic metals Cr, Fe and Co too low in energy beside many of their compounds, so one that has been made can seem unstable, most of all where that element is among its competing phases.", "r²SCAN can give a metal moments that are too large, or that the real one lacks, and can choose the wrong order."], "structure": {"cell": {"a": 6.105}, "sites": [["Zr", "4a", 0, 0, 0], ["Fe", "4c", 0.25, 0.25, 0.25], ["Ni", "4d", 0.75, 0.75, 0.75], ["Al", "4b", 0.5, 0.5, 0.5]], "relaxed_in": "r²SCAN", "starting_structure": "a calculated one from the Open Quantum Materials Database"}, "values": {"plasma_frequency_eV": 3.32, "rms_fermi_velocity_1e5_m_per_s": 3.38, "resistivity_times_mean_free_path_1e-16_ohm_m2": 16.1}, "ground_state": {"method": "r²SCAN", "program": "dft", "energy_above_hull_meV_per_atom": 116, "magnetic_order": "antiferromagnetic"}, "notes_on_the_results": {"notes": ["On their own k-mesh, these sums have 0.52 states per eV and atom at the Fermi level."]}, "run_times": {"this_property": ["r²SCAN single point with band energies, 5 runs (8 atoms, 768 k-points, spin-polarised): from 18 s (bands at 75 k-points) to 42 s (bands at 320 k-points) on 16 vCPUs, summing to 2.4 min.", "BoltzTraP2, band interpolation and Boltzmann transport, 3 runs (8 atoms, 12 bands): from 6 s (75 irreducible k-points) to 7 s (432 irreducible k-points) on 4 vCPUs (AMD EPYC), summing to 19 s.", "Together these used 39 vCPU-minutes."]}}